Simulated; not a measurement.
{"formula": "Sc11Nb3O24", "space_group": "P1", "property": "point defect", "of": {"defect": "Ti on Nb's site", "site": ["Nb", "1a", 0.7535, 0.7491, 0.7492]}, "method": {"name": "r²SCAN supercell at one k-point, searched from several starting structures in PBEsol, relaxed in VASP, given its energies by single points in our DFT code, corrected for its size, and set against HSE06's band edges", "program": "VASP 6.6.1 for the supercells' structures, with our DFT code for their energies, our DFT code for the band edges and the permittivity, and pydefect 0.10.1 for the correction", "known_error": "Twenty-four acceptors' levels were 0.26 eV from measured ones on average, and mostly too deep, and localised holes were up to 0.8 eV too deep; formation energies were 0.5 eV off for Schottky and Frenkel pairs, nearly all in halides, and a like calculation of neutral oxygen vacancies was 0.8 eV off. All those tests but the oxygen vacancies' had VASP's energies for the supercells, and not our DFT code's. The cells weren't relaxed again in our DFT code, which would usually change the energies only slightly."}, "notes": ["Where Ti has a partly filled d or f shell, its levels are less sure, since r²SCAN misplaces such a shell.", "This Ti has no valence electron left to give once the defect's charge is −1, so at +1 the further holes are on the host's atoms. Only the nearest neighbours are listed, so longer bonds may be left out. In such a compound of Nb, HSE06's gap may be too wide as well as too narrow, and the levels' depths err with it. The edges' error also passes into the formation energies of charged states, and of those with a shallow or localised carrier.", "The remaining notes are on the crystal's structure and ground state.", "In a wide-gap oxide of Ti, V, Nb, Ta, Mo or W, the gap in r²SCAN is typically 0 to 15% below the measured edge of absorption, by our tests."], "caution": "Some of these results are doubtful; see the notes after them.", "values": {"host_band_gap_eV": 4.52, "stable_charges": [1, 0, -1], "transition_levels": [{"charges": "+1/0", "above_valence_band_eV": null, "below_conduction_band_eV": null}, {"charges": "0/-1", "above_valence_band_eV": null, "below_conduction_band_eV": null}], "formation_energy_with_fermi_level_at_valence_band_top_eV": {"+1": null, "0": null, "-1": 2.22}, "formation_energy_with_fermi_level_in_mid_gap_eV": -0.04, "growth_for_these_energies": {"favours_the_defect": "most", "chemical_potentials_from_elements_at_0_K_eV": {"Ti": -7.82, "Nb": -7.77}, "in_equilibrium_with": ["the phases into which the crystal would decompose, in its place", "O₂ gas at 1000 K and 1 bar", "solid Sc₂O₃ from the Materials Project", "solid ScNbO₄ from the Materials Project", "solid Sc₂TiO₅ from the Materials Project"]}, "unpaired_electrons": {"+1": null, "0": 1, "-1": 0}}, "structure": {"cell": {"a": 6.071, "b": 6.115, "c": 23.563, "alpha": 92.93, "beta": 92.93, "gamma": 99.26}, "sites": [["Sc", "1a", 0, 0, 0], ["Sc", "1a", 0.0055, 0.8263, 0.1546], ["Sc", "1a", 0.0232, 0.6618, 0.3032], ["Sc", "1a", 0.0427, 0.3941, 0.5692], ["Sc", "1a", 0.0479, 0.1536, 0.8674], ["Sc", "1a", 0.2276, 0.7498, 0.687], ["Sc", "1a", 0.234, 0.5146, 0.9823], ["Sc", "1a", 0.2733, 0.8998, 0.5533], ["Sc", "1a", 0.2733, 0.4138, 0.1175], ["Sc", "1a", 0.3013, 0.6387, 0.8267], ["Sc", "1a", 0.477, 0.0064, 0.9364], ["Sc", "1a", 0.4869, 0.7766, 0.2312], ["Sc", "1a", 0.5118, 0.5088, 0.4986], ["Sc", "1a", 0.5145, 0.1569, 0.8043], ["Sc", "1a", 0.5517, 0.6571, 0.3664], ["Sc", "1a", 0.7315, 0.2608, 0.1857], ["Sc", "1a", 0.7381, 0.0229, 0.4815], ["Sc", "1a", 0.7719, 0.4114, 0.0548], ["Sc", "1a", 0.8048, 0.1451, 0.326], ["Sc", "1a", 0.8108, 0.91, 0.6149], ["Sc", "1a", 0.9805, 0.5099, 0.4354], ["Sc", "1a", 0.9827, 0.2716, 0.7312], ["Nb", "1a", 0.2561, 0.2452, 0.2491], ["Nb", "1a", 0.2724, 0.0849, 0.404], ["Nb", "1a", 0.5113, 0.3189, 0.6517], ["Nb", "1a", 0.5437, 0.8928, 0.0755], ["Nb", "1a", 0.7535, 0.7491, 0.7492], ["Nb", "1a", 0.7675, 0.5817, 0.9041], ["O", "1a", 0.0245, 0.6197, 0.7584], ["O", "1a", 0.0499, 0.5076, 0.8791], ["O", "1a", 0.0536, 0.7042, 0.608], ["O", "1a", 0.0845, 0.3039, 0.0453], ["O", "1a", 0.1282, 0.1694, 0.172], ["O", "1a", 0.1532, 0.1177, 0.3217], ["O", "1a", 0.1628, 0.7614, 0.3865], ["O", "1a", 0.1593, 0.8335, 0.2342], ["O", "1a", 0.1938, 0.6028, 0.5061], ["O", "1a", 0.2252, 0.2024, 0.946], ["O", "1a", 0.2327, 0.407, 0.6796], ["O", "1a", 0.2357, 0.3003, 0.7982], ["O", "1a", 0.2945, 0.865, 0.0103], ["O", "1a", 0.2966, 0.9541, 0.8564], ["O", "1a", 0.3054, 0.7625, 0.1238], ["O", "1a", 0.3386, 0.536, 0.2941], ["O", "1a", 0.3734, 0.4078, 0.4135], ["O", "1a", 0.388, 0.0683, 0.4811], ["O", "1a", 0.4028, 0.0089, 0.6422], ["O", "1a", 0.4027, 0.3687, 0.5769], ["O", "1a", 0.4438, 0.8414, 0.7572], ["O", "1a", 0.4663, 0.6496, 0.9218], ["O", "1a", 0.4731, 0.4564, 0.1962], ["O", "1a", 0.4883, 0.555, 0.0481], ["O", "1a", 0.5304, 0.1952, 0.1043], ["O", "1a", 0.5327, 0.1291, 0.2585], ["O", "1a", 0.5559, 0.0115, 0.3788], ["O", "1a", 0.5919, 0.8156, 0.5481], ["O", "1a", 0.6299, 0.6677, 0.6707], ["O", "1a", 0.6456, 0.3273, 0.7331], ["O", "1a", 0.6525, 0.6142, 0.822], ["O", "1a", 0.6539, 0.2591, 0.8876], ["O", "1a", 0.6823, 0.0989, 0.0081], ["O", "1a", 0.6976, 0.9175, 0.1693], ["O", "1a", 0.7291, 0.71, 0.446], ["O", "1a", 0.7413, 0.8057, 0.296], ["O", "1a", 0.791, 0.3635, 0.505], ["O", "1a", 0.8019, 0.4606, 0.3561], ["O", "1a", 0.8102, 0.2613, 0.632], ["O", "1a", 0.8316, 0.0376, 0.7946], ["O", "1a", 0.852, 0.8461, 0.0719], ["O", "1a", 0.8632, 0.9067, 0.9145], ["O", "1a", 0.8897, 0.568, 0.9808], ["O", "1a", 0.9134, 0.488, 0.1365], ["O", "1a", 0.9455, 0.3479, 0.2563], ["O", "1a", 0.9725, 0.1528, 0.421], ["O", "1a", 0.9734, 0.9499, 0.6994], ["O", "1a", 0.998, 0.0534, 0.5482]], "relaxed_in": "r²SCAN", "starting_structure": "a calculated one from the Materials Project"}, "ground_state": {"method": "r²SCAN", "program": "our DFT code", "energy_above_hull_meV_per_atom": 12, "magnetic_order": "none"}, "notes_on_the_results": {"notes": ["Charges from +1 to −1 were calculated, in a supercell of 228 atoms whose images lie 9.3 Å apart. There, at one mean-value k-point, away from Γ, VASP relaxed eleven defect structures with PBEsol, and then, with r²SCAN, the best at each charge that the defect held. A relaxation stops, often at its first step in the second functional, once it is predicted to gain under 4 meV more in the first or 8 meV in the second, and that gain is counted. One that runs out of steps may have up to 50 meV left. The size correction (after Kumagai and Oba) uses a static permittivity of 24 to 32 by axis. Of three sites it is on the one that is lowest at a charge of −1, by 0.07 and 0.45 eV in PBEsol. Its other charges were started only there, and on another site its levels may differ. Of the six sites that Nb has, only three were calculated.", "Aligned by the mean electrostatic potential, HSE06's valence-band top lies 0.66 eV below r²SCAN's, and its conduction-band bottom 0.42 eV above r²SCAN's, whose gap is 3.45 eV with the supercell's settings. Unless it is said below, a deep level stays put while those edges move, so its depth changes by that edge's shift.", "The formation energies and levels are from single points in our DFT code with r²SCAN, at the same k-point, on the structures that VASP relaxed: the perfect cell's and the defect's at charges of +1 and −1, and also as the trapped hole distorts it. The elements' energies are our DFT code's too, as the chemical potentials are. The structures, the spins, the orbitals that decide which states count and the relaxation that follows a capture are VASP's. So are r²SCAN's own gap and band edges above, and the energy by which the perfect crystal traps a carrier, which therefore compares only roughly with the energies here.", "At a charge of −1, it has 6 O at 1.93 to 2.04 Å, where Nb had 6 O at 1.94 to 2.11 Å. At a charge of +1, it has 6 O at 1.91 to 1.97 Å, where Nb had 6 O at 1.94 to 2.11 Å, and lies 0.3 Å off the site, and 2 O atoms have moved 0.6 to 0.7 Å off their sites, and two O have formed a bond of 1.49 Å. At a charge of 0 the defect has the localised hole. 70% of its orbital is on one O. The O's bond to Nb, of 1.99 Å, lengthens by 0.18 Å, and its 2 bonds to Sc, of 2.06 to 2.11 Å, lengthen by 0.07 Å.", "These energies put the crystal 12 meV per atom above its competing phases of other formulas, which is within the functional's error, so it is taken as level with them, which narrows the chemical potentials' range or fixes them.", "The following capture's numbers are only for information, and aren't settled, since the energy of one of its two charges isn't. At a charge of 0 the defect can capture an electron from the conduction-band bottom, which frees 3.84 eV. The atoms then move, by 2.5 amu^½ Å in mass-weighted distance, and give 1.15 eV to phonons, so the emission peaks at 2.69 eV. Of that relaxation, 0.17 eV is the correction for the cell's size, mostly for the ions' polarisation beyond it. The motion and its forces are only those within the cell. By the forces that set off that motion, the phonons' mean energy is 63 meV, and so the Huang–Rhys factor is 18. That makes the band 0.63 eV wide at half its height in the cold, and 0.69 eV at 300 K. The two states' parabolas cross 1.6 eV up, which is the classical barrier to capture without light. Any error in HSE06's gap passes into these energies.", "A hole traps itself beside it by 0.66 eV, and in the perfect crystal by 0.74 eV, both by VASP, so the defect hardly binds it, and the energy and levels at a charge of 0 aren't counted.", "These numbers aren't settled, and are only for information. With the Fermi level at the valence-band top, the formation energy came out at 1.54 eV at a charge of 0. A localised carrier's energy is from an orbital of the distorted cell without it, and moves with its band edge from r²SCAN to HSE06.", "O₂ is taken as no richer than at 1000 K and 1 bar, and all else is at 0 K. With the Fermi level less than 2.30 eV below the conduction-band bottom its energy is below zero, so it would form until it had pushed the Fermi level back.", "Another form of this crystal is 4 meV per atom lower, so this one may be unstable to a distortion that this supercell can't hold.", "With two or more holes, this defect may have a lower structure than the search found, since two O atoms can then bond, and not every pair was tried. So the values that this is likeliest to change aren't given, and the others are for the structures that were found."]}, "run_times": {"this_property": ["Our DFT code, r²SCAN single point (76 atoms, 16 k-points): 23 s on 16 vCPUs (AMD EPYC).", "Our DFT code, HSE06 single point with band energies (76 atoms, 9 k-points, bands at 4 k-points): 12 min on 32 vCPUs (AMD EPYC).", "Our DFT code, r²SCAN single point with band energies (76 atoms, 30 k-points, bands at 4 k-points): 50 s on 16 vCPUs (AMD EPYC).", "Our DFT code, r²SCAN DFPT Γ-point phonons, permittivity and Born charges with their ground state (76 atoms, 16 k-points, further k-points of its own for the field's response): 90 min on 16 vCPUs (AMD EPYC).", "pydefect, finite-size charge corrections, 21 runs: 3 to 17 s each on 4 vCPUs, summing to 1.7 min.", "Our DFT code, r²SCAN single point, 4 runs (228 atoms, 1 k-point): from 3.0 min to 7.2 min (both of those: charged cell) on 4 vCPUs (Intel Xeon), summing to 21 min.", "Our DFT code, r²SCAN single point with band energies (76 atoms, 30 k-points, bands at 13 k-points): 48 s on 16 vCPUs (AMD EPYC).", "Its runs, timed or not, include those on the perfect crystal, and any on an element, but not those behind its hull of competing phases."]}}